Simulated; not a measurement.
{"formula": "W4Mo5", "space_group": "I4/mmm", "property": "surface energy and work function", "of": {"face": "(1 0 0)", "terminations": ["3 Mo, with W2Mo at 1.58 Å beneath it as cut", "W2Mo, with W2Mo at 1.58 Å beneath it as cut"]}, "method": {"name": "r²SCAN on a slab", "program": "dft", "known_error": "In our r²SCAN tests, work functions were 0.2 eV too low on average and up to 0.7 (37 faces of 16 crystals), and five elements' mean surface energies within 21% of measurement; compounds' are untested."}, "notes": ["The surface stress is rough: in our test on one face of a metal, it went from 0.8 to 1.9 N/m with the mesh and the thickness.", "The cut breaks 33.4 W–Mo (2.73 to 3.16 Å), 20.1 Mo–Mo (2.73 to 3.16 Å) and 6.7 W–W (3.16 Å) bonds per nm², for the two new faces together.", "The slab's two sides differ, so its energy and stress are their means, and any pair of numbers is in the order of the terminations.", "The slab is bare and stoichiometric. A learned potential (PET-OMat) chose its cut and starting positions, from which r²SCAN relaxed it, with its middle held. A reconstruction may have been missed, and no other thickness was tried.", "The values leave out spin–orbit coupling."], "values": {"mean_surface_energy_J_per_m2": 3.81, "work_function_eV": [3.79, 3.97], "mean_tensile_surface_stress_averaged_over_directions_N_per_m": 2.7, "outer_atoms_move_out_from_slab_middle_A": [{"Mo": -0.16}, {"W": -0.17, "Mo": -0.14}]}, "structure": {"cell": {"a": 9.476, "c": 3.157}, "sites": [["W", "8h", 0.3333, 0.3333, 0], ["Mo", "2a", 0, 0, 0], ["Mo", "8i", 0.3333, 0, 0]], "relaxed_in": "r²SCAN", "starting_structure": "a calculated one from the Alexandria database", "slab": {"atoms": 27, "thickness_A": 14.2, "surface_cell": {"a": 3.16, "b": 9.48, "gamma": 90.0}}}, "ground_state": {"method": "r²SCAN", "program": "dft", "energy_above_hull_meV_per_atom": 10, "magnetic_order": "none"}, "notes_on_the_results": {"notes": ["Another cut of this face gives 3.55 J/m²."]}, "run_times": {"this_property": ["The learned potential PET-OMat, first guess at the structure, which DFT may not use (9 atoms): 7 s on 4 vCPUs (AMD EPYC).", "The learned potential PET-OMat, screening and relaxations of candidate slabs, 3 runs (at most 112 atoms): from 69 s (1 face) to 2.9 min (11 faces) on 16 vCPUs (AMD EPYC), summing to 5.2 min.", "r²SCAN relaxation in a fixed cell (18 atoms, 72 k-points, cell with vacuum, 6 steps): 2.3 min on 4 vCPUs (Intel Xeon Platinum 8259CL).", "r²SCAN single point, 3 runs: from 66 s (9 atoms, 1,440 k-points) to 91 s (18 atoms, 144 k-points, cell with vacuum) on 4 vCPUs (Intel Xeon 6975P-C), summing to 4.0 min.", "r²SCAN relaxation in a fixed cell, 3 runs (cell with vacuum): from 77 s (27 atoms, 48 k-points, 7 steps) to 2.2 min (54 atoms, 24 k-points, 6 steps) on 16 vCPUs (Intel Xeon), summing to 5.5 min.", "r²SCAN single point, 4 runs: from 45 s (27 atoms, 108 k-points, cell with vacuum) to 2.8 min (36 atoms, 72 k-points, cell with vacuum) on 16 vCPUs, summing to 6.9 min.", "r²SCAN single point (9 atoms, 1,512 k-points): 71 s on 4 vCPUs (AMD EPYC).", "Together these used 5.2 vCPU-hours.", "These runs were for 4 cuts of its faces together."]}}